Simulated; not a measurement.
{"formula": "BaPd2Ge3", "space_group": "Cmcm", "property": "orbital make-up of the electronic states", "method": {"name": "r²SCAN, with Löwdin's projections of the states", "program": "our DFT code", "known_error": "In our tests on 61 crystals, our DFT code and VASP agreed within 0.05 eV on a centre and 1 point on a share nine times in ten, but another choice of orbitals often changes a share by 10 to 60% of itself, and typically moves a centre by 0.1 eV, or by 0.3 for an early metal's d and 0.7 for a metal's p."}, "notes": ["Our DFT code projects the states on free atoms' orbitals, made orthogonal by Löwdin's method, and our own script averages over energy, so counts and shares are approximate.", "A shell's centre is the mean energy of the middle 80% of its filled states, over all its element's atoms, and its marks are the means around their 10% and 90% points. Its count includes its share of the bonds, so a formally empty shell has one too.", "Energies are from the Fermi level, and states are counted down to −12 eV, or −17 for Ba 5p, Ge 4s and Ge 4p. A shell may have gaps between its marks, so its centre is a mean and needn't be a level. Weight in a distant band can pull a mark far out, and the centre too.", "Densities of states are of both spins, and are converged to about 5%, except beside narrow peaks and in dips. Those at the Fermi level are averaged over about 0.1 eV, so beside a steep edge they take in its tail.", "The rest of the states lies in shells that aren't named, such as most elements' outer s, or in no orbital, as between the atoms. Most metals' empty p shells aren't projected on, so their neighbours' counts and shares take in part of that weight.", "The empty d shell of Ba is projected on for the shares, and not for the counts.", "The d shell of Ba is wide enough to take in part of the neighbours' states, so its weight at the Fermi level can be too high.", "These states are calculated without spin–orbit coupling, which would split Ba 5p."], "values": {"filled_shells": {"Ba 5p": {"electrons_per_atom": 6.0, "centre_eV": -13.28, "lower_mark_eV": -13.5, "upper_mark_eV": -12.2}, "Pd 4d": {"electrons_per_atom": 9.3, "centre_eV": -3.32, "lower_mark_eV": -4.8, "upper_mark_eV": -1.8}, "Ge 4s": {"electrons_per_atom": 1.5, "centre_eV": -8.37, "lower_mark_eV": -10.7, "upper_mark_eV": -2.7}, "Ge 4p": {"electrons_per_atom": 2.9, "centre_eV": -2.83, "lower_mark_eV": -7.1, "upper_mark_eV": -0.4}}, "states_at_the_fermi_level_per_eV_per_atom": 0.55, "mean_states_per_eV_per_atom_in_ranges_from_the_fermi_level": {"−1.5 to 0 eV": 0.59, "−0.3 to 0 eV": 0.59, "0 to 0.3 eV": 0.47, "0 to 1.5 eV": 0.33}, "shares_at_the_fermi_level_percent": {"Ge 4p": 52, "Pd 4d": 22, "Ba 5d": 15, "Ge 4s": 6, "the rest": 6}, "states_at_the_fermi_level_per_eV_per_atom_of_its_element": {"Ba 5d": 0.48, "Pd 4d": 0.35, "Ge 4s": 0.064, "Ge 4p": 0.56}}, "structure": {"cell": {"a": 8.335, "b": 9.901, "c": 6.348}, "sites": [["Ba", "4c", 0, 0.2021, 0.25], ["Pd", "8e", 0.3267, 0, 0], ["Ge", "4c", 0, 0.6355, 0.25], ["Ge", "8g", 0.148, 0.8822, 0.25]], "relaxed_in": "r²SCAN", "starting_structure": "a calculated one from the Alexandria database"}, "ground_state": {"method": "r²SCAN", "program": "our DFT code", "energy_above_hull_meV_per_atom": 91, "magnetic_order": "none"}, "notes_on_the_results": {"notes": ["Within 1.5 eV of the Fermi level the density of states, per eV and atom and averaged over about 0.1 eV, is highest (0.69) at −0.70 eV. It stays above half of that from −1.68 to +0.38 eV, which reaches beyond those 1.5 eV. Within 1.5 eV of the Fermi level it is lowest (0.21) at +1.15 eV."]}, "run_times": {"this_property": ["Our DFT code, r²SCAN single point with density of states, 2 runs (12 atoms, 6×6×6 k-mesh, 11×11×11 k-mesh for the density of states): 61 to 75 s each on 16 vCPUs (Intel Xeon).", "Of these, the runs added for the analysis of the shells (methods run: r²SCAN) used 20 vCPU-minutes.", "Of these, the runs added for the analysis of the Fermi level (methods run: r²SCAN) used 16 vCPU-minutes.", "A calculation may also rest on runs that weren't added for it."]}}